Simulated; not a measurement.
{"film": "amorphous In–Ga–Zn oxide (In:Ga:Zn = 1:3:6)", "defect": "an oxygen vacancy", "method": "Plane-wave PAW DFT in VASP 6.6.1, with the potentials In_d, Ga_d_GW, Zn, O and H, at 450 eV, in a periodic amorphous cell of about 72 metal atoms, made self-consistent at the one k-point (¼, ¼, ¼). Each run begins with a rough one in PBEsol, which in a charged cell gives a BRMIX warning, as it starts from neutral atoms. Every run is a single point at a structure that r²SCAN relaxed in our DFT code, in a cell that a learned potential had quenched. A defect's structure is a minimum from a search about one site. It needn't be the lowest there, nor its charge the stable one. The cell has one defect for about 100 O, and a uniform background cancels any charge. Its O are matched to the perfect film's by the least movement, which also names any vacant site, and a distance from the defect is from the nearest of that site and its H. The O K edge is the absorption of X-rays by one O's 1s electron, in the dipole approximation, as the mean of three polarisations. The cell is made self-consistent, without spin, with a whole 1s electron or half of one taken from that O and from the cell, in the meta-GGA r²SCAN or LAK. With that density held, the empty levels are found at four special k-points. A line's energy is its level, plus the cost in total energy of the whole hole in the same functional, plus one constant for each method, which puts crystalline ZnO's highest peak at 537.6 eV, the median of seven published spectra, which span 1.1 eV. Lines are Gaussians, 1 eV wide at half height, and there are no vibrations or excitations of a second electron. Everything is for 528 to 548 eV. The edge is where the cross-section first reaches 0.25 Mb, the mean energy is weighted by it, and a peak is a maximum that stands out by 3% of the highest. An initial-state shift is the depth of r²SCAN's 1s level with no hole, less the mean in the perfect cell. For that, the levels of the half of the atoms that lie furthest from the defect are aligned with the perfect cell's. The O is the hydroxyl's, or at a vacancy the one within 4 Å whose level the vacancy changes most, up or down. It's compared with the O at the same site of the perfect film. A film's spectrum would be the mean over all its O. In, Ga and Zn count as bonded to O within 2.65, 2.35 and 2.5 Å, and to H within 2.45, 2.2 and 2.25, and H to O within 1.3.", "film's_making": "The film is modelled by 8 cubic, periodic and stoichiometric cells of 154 atoms, with no surface and no hydrogen of their own. A learned potential cooled each from a melt, at 10 K/ps from 1,900 to 700 K, at no pressure. r²SCAN relaxed the cells to zero pressure, though a cube keeps a shear stress of about 1 GPa, and aged them: it put a vacancy (neutral, and +2) or a proton at each O, or a hydride beside each metal atom, relaxed, undid that and relaxed again, and kept any form that was over 0.04 eV lower with no O–O or metal–metal bond. A wider search can still find lower ones. A sputtered or ALD film isn't made so, and its structure may differ.", "known_errors": "At three sites in r²SCAN with a whole hole, a 3×3×3 mesh in place of the four k-points changed the cross-section by 1% on average, and moved the edge and peaks by at most 0.1 eV, though a faint peak can come or go. No larger cell was tried, and no second code has repeated a spectrum.", "lab_check": "Six measured peaks of crystalline β-Ga₂O₃, In₂O₃ and Mg(OH)₂ were compared with our nearest ones. On the scale that we had fixed beforehand, from the highest peaks of ZnO and MgO, r²SCAN's with a whole hole were 1.0 eV off on average, or 30% of the peaks' spacing, which misses our bar of 15%. That matched different peaks of MgO, so after seeing the spectra we set the scale here on ZnO alone. On it the miss is 0.5 eV (15%) with a whole hole in either functional, which is no fresh test. Half a hole does as well on the oxides, but gives no separate first peak in the hydroxide. The heights weren't checked, and we found no measured spectrum of a film like these or of a defect.", "series": "O K edges: oxygen vacancies in amorphous In–Ga–Zn oxide (In:Ga:Zn = 1:3:6)", "cell": {"name": "cell 3, site 132", "atoms_with_no_defect": "In7 Ga21 Zn42 O84", "side_Å": 12.53, "film's_density_g/cm³": 5.44}, "charge": "0", "metals_about_the_vacant_site_in_the_perfect_film": "Ga2Zn", "atoms_within_4_Å_of_the_defect_or_described_below,_by_their_numbers_in_this_cell,_xyz_in_Å": "the vacant site: 0.00 0.00 0.00; Ga 27: -0.72 -0.69 0.85; Ga 10: 0.80 0.97 -0.42; O 101: 1.89 0.27 -1.74; O 77: -2.47 -0.05 0.93; O 106: -0.76 -2.53 0.37; O 97: -0.19 2.45 -1.18; O 108: 2.14 -1.87 0.59; O 78: -0.28 -1.02 2.74; Zn 59: 1.79 -0.72 2.30; Zn 36: 0.83 -2.81 -0.74; O 92: 2.23 2.16 0.20; O 94: 1.28 1.25 2.69; Zn 33: -2.08 2.39 -1.57; Zn 29: 3.19 -1.09 -1.20; O 122: -2.97 -1.32 -1.61; O 116: 0.86 -2.35 -2.66; In 6: 1.27 -0.35 -3.57; In 5: 1.12 3.16 1.84; Zn 69: -0.10 0.61 3.89", "about_this_form": ["The film doesn't go back once this defect is undone, so its changes include a lasting rearrangement."], "O": "atom 122", "is": "the most changed O within 4 Å", "neighbours_(and_how_many_O_each_metal_has)": "Ga at 1.84 Å (4 O), Ga at 1.88 Å (4 O), Zn at 1.98 Å (4 O)", "from_the_defect_Å": 3.63, "in_the_perfect_film": "Ga at 1.87 Å (4 O), Ga at 1.91 Å (4 O), Ga at 1.91 Å (4 O)", "moved_from_there_Å": 0.52, "initial-state_shift_in_r²SCAN_eV": -0.11, "of_which_the_change_from_the_perfect_film_eV": -0.74, "absorption_in_the_perfect_film": {"cross-section_in_Mb_at_every_0.5_eV_from_528_eV": {"r²SCAN, whole hole": "0.00 0.00 0.00 0.00 0.00 0.00 0.00 0.00 0.02 0.07 0.18 0.41 0.88 1.32 1.35 1.20 1.08 0.95 0.91 1.01 1.03 0.87 0.71 0.57 0.51 0.51 0.46 0.37 0.33 0.33 0.31 0.27 0.25 0.26 0.31 0.37 0.39 0.43 0.45 0.40 0.35", "r²SCAN, half a hole": "0.00 0.00 0.00 0.00 0.00 0.00 0.00 0.01 0.04 0.09 0.17 0.34 0.64 0.94 1.10 1.17 1.13 1.02 1.02 1.30 1.39 1.28 1.10 0.85 0.74 0.69 0.57 0.49 0.48 0.44 0.38 0.32 0.30 0.34 0.38 0.42 0.46 0.51 0.48 0.42 0.39", "LAK, whole hole": "0.00 0.00 0.00 0.00 0.00 0.00 0.00 0.00 0.02 0.07 0.19 0.45 0.92 1.29 1.32 1.20 1.05 0.89 0.86 0.97 1.00 0.84 0.67 0.53 0.48 0.50 0.45 0.36 0.32 0.32 0.31 0.27 0.25 0.26 0.31 0.36 0.39 0.43 0.45 0.39 0.34"}, "peaks_in_eV_(and_Mb)": {"r²SCAN, whole hole": "534.7 (1.39), 537.8 (1.05), 546.9 (0.45)", "r²SCAN, half a hole": "535.6 (1.18), 537.8 (1.40), 546.6 (0.51)", "LAK, whole hole": "534.7 (1.34), 537.8 (1.01), 546.9 (0.45)"}, "edge_eV": {"r²SCAN, whole hole": 533.21, "r²SCAN, half a hole": 533.28, "LAK, whole hole": 533.16}, "mean_energy_eV": {"r²SCAN, whole hole": 538.75, "r²SCAN, half a hole": 539.16, "LAK, whole hole": 538.73}}, "absorption_with_the_defect": {"cross-section_in_Mb_at_every_0.5_eV_from_528_eV": {"r²SCAN, whole hole": "0.00 0.00 0.00 0.00 0.00 0.00 0.01 0.03 0.10 0.19 0.39 0.72 0.95 1.09 1.11 0.99 0.93 0.93 0.99 1.06 0.98 0.73 0.57 0.57 0.53 0.42 0.36 0.36 0.37 0.36 0.34 0.33 0.34 0.36 0.37 0.41 0.46 0.47 0.41 0.37 0.36", "r²SCAN, half a hole": "0.00 0.00 0.00 0.00 0.00 0.01 0.03 0.06 0.11 0.19 0.36 0.53 0.71 0.87 0.92 0.93 0.99 1.10 1.30 1.41 1.26 0.99 0.85 0.80 0.65 0.53 0.51 0.51 0.50 0.45 0.42 0.42 0.42 0.42 0.44 0.49 0.53 0.49 0.44 0.43 0.44", "LAK, whole hole": "0.00 0.00 0.00 0.00 0.00 0.00 0.01 0.04 0.11 0.21 0.42 0.73 0.94 1.10 1.10 0.94 0.89 0.90 0.98 1.05 0.95 0.68 0.53 0.53 0.49 0.39 0.35 0.36 0.37 0.35 0.33 0.32 0.33 0.35 0.36 0.40 0.45 0.45 0.39 0.36 0.36"}, "peaks_in_eV_(and_Mb)": {"r²SCAN, whole hole": "534.8 (1.12), 537.6 (1.06), 546.3 (0.47)", "r²SCAN, half a hole": "537.4 (1.41), 546.0 (0.53)", "LAK, whole hole": "534.7 (1.13), 537.5 (1.05), 546.2 (0.46)"}, "edge_eV": {"r²SCAN, whole hole": 532.71, "r²SCAN, half a hole": 532.68, "LAK, whole hole": 532.63}, "mean_energy_eV": {"r²SCAN, whole hole": 538.77, "r²SCAN, half a hole": 539.16, "LAK, whole hole": 538.72}}, "change_from_the_perfect_film_eV": {"edge": {"r²SCAN, whole hole": -0.5, "r²SCAN, half a hole": -0.6, "LAK, whole hole": -0.53}, "mean energy": {"r²SCAN, whole hole": 0.02, "r²SCAN, half a hole": 0.0, "LAK, whole hole": -0.01}}, "run_times": ["r²SCAN ground state, with core levels and field gradients, in VASP, 2 runs (153 to 154 atoms): 355 to 869 s each on 16 vCPUs (AMD EPYC).", "r²SCAN single point with a core hole, and its absorption at that density, in VASP, 2 runs (153 to 154 atoms): 1,678 to 2,289 s each on 16 vCPUs (AMD EPYC).", "r²SCAN single point with half a core hole, and its absorption at that density, in VASP, 2 runs (153 to 154 atoms): 1,600 to 1,694 s each on 16 vCPUs (AMD EPYC, Intel Xeon).", "LAK single point with a core hole, and its absorption at that density, in VASP, 2 runs (153 to 154 atoms): 1,642 to 1,692 s each on 16 vCPUs (Intel Xeon).", "LAK ground state, with core levels and field gradients, in VASP, 2 runs (153 to 154 atoms): 507 to 636 s each on 16 vCPUs (Intel Xeon)."]}